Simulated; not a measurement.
{"material": "Rh(111) on PdSi(111) (MnP structure)", "family": "metal films on ceramics with which they would react", "design": {"metal": "Rh(111)", "substrate": "PdSi(111)"}, "interface": "Rh(111) on PdSi(111) (MnP structure)", "metal_structure": "fcc", "model": "A clean film on a clean face, at 0 K. It is strained to a common cell with at least six of its atoms to a layer, and never to a smaller one or a multiple of that, even where the two lattices match, so it usually meets the face at many different sites. The work of adhesion is the work to part them, or twice the metal's surface energy if that is less. The contact angle follows from it by the Young–Dupré equation.", "method": "r²SCAN+rVV10 with PAW at 450 eV, in the DFT code. The learned potential PET-MAD searched for the face's reconstruction and the film's placing, and DFT relaxed the lowest that it found, with the ceramic's lower half held and the film's outer layers rigid. There is no dipole correction. Each material's crystal and surface energy, and an insulator's band edges, were calculated once beforehand, and aren't among this design's timed runs.", "check_against_measurements": {"summary": "This method failed its check. On 45 pairs that would react, changes in the work of adhesion were 1.3 J/m² from those of liquid drops, mostly read at second hand, where 0.45 was allowed and predicting none gives 0.94. Under half of the large changes had the right sign. The drops' works were divided by 0.78, for temperature. A real drop lies on the products of its reaction, while this film lies on the unreacted crystal. The angle was not scored, and the height and any barrier are unchecked.", "properties": {}}, "caution": "Some of these results are doubtful; see the notes after them.", "work_of_adhesion_J_per_m2": 4.01, "work_to_part_J_per_m2": 4.01, "work_to_part_before_sides_relax_J_per_m2": 5.21, "work_to_part_by_PET_MAD_J_per_m2": 3.37, "given_back_as_sides_relax_J_per_m2": {"film": 0.39, "ceramic": 0.81}, "contact_angle_degrees": 60, "metal_surface_energy_J_per_m2": 2.67, "ceramic_surface_energy_mean_of_both_faces_J_per_m2": 1.53, "first_layer_above_highest_ceramic_atom_angstrom": 1.72, "first_layer_to_nearest_ceramic_atom": {"Rh–Pd": {"least_angstrom": 2.71, "mean_angstrom": 2.96, "film_atoms": 15, "film_atoms_near_the_least": 12, "near_means_within_angstrom": 0.35}, "Rh–Si": {"least_angstrom": 2.25, "mean_angstrom": 2.42, "film_atoms": 15, "film_atoms_near_the_least": 14, "near_means_within_angstrom": 0.35}}, "in_the_top_angstrom_of_a_cell_of_the_bare_face": "3 Pd and 3 Si", "area_angstrom2": 88.9, "film_principal_strains": [0.0117, -0.0576], "angle_as_laid_between_film_shortest_in_plane_bond_and_face_shortest_repeat_degrees": 0.0, "k_mesh": [4, 2, 1], "crystals": ["PdSi is indexed in Pnma, with a = 5.577 Å, b = 3.423 Å, c = 6.132 Å, as DFT relaxed it. It started from the Crystallography Open Database's entry 1527349, which PET-MAD relaxed first."], "structure_relaxed_by_PET_MAD": {"cell_angstrom": [[-1.79, 6.791, 0.0], [-13.087, 0.0, 0.0], [0.0, 0.0, 28.805]], "elements": ["Pd", "Pd", "Si", "Si", "Pd", "Pd", "Si", "Si", "Si", "Si", "Pd", "Pd", "Si", "Si", "Pd", "Pd", "Pd", "Pd", "Si", "Si", "Pd", "Pd", "Si", "Si", "Si", "Si", "Pd", "Pd", "Si", "Si", "Pd", "Pd", "Pd", "Pd", "Si", "Si", "Pd", "Pd", "Si", "Si", "Si", "Si", "Pd", "Pd", "Si", "Si", "Pd", "Pd", "Pd", "Pd", "Si", "Si", "Pd", "Pd", "Si", "Si", "Si", "Si", "Pd", "Pd", "Si", "Si", "Pd", "Pd", "Rh", "Rh", "Rh", "Rh", "Rh", "Rh", "Rh", "Rh", "Rh", "Rh", "Rh", "Rh", "Rh", "Rh", "Rh", "Rh", "Rh", "Rh", "Rh", "Rh", "Rh", "Rh", "Rh", "Rh", "Rh", "Rh", "Rh", "Rh", "Rh", "Rh", "Rh", "Rh", "Rh", "Rh", "Rh", "Rh", "Rh", "Rh", "Rh", "Rh", "Rh", "Rh", "Rh", "Rh", "Rh", "Rh", "Rh", "Rh", "Rh", "Rh", "Rh", "Rh", "Rh", "Rh", "Rh", "Rh", "Rh", "Rh", "Rh", "Rh"], "positions_angstrom": [[-3.423, 3.592, 5.5], [-9.966, 3.592, 5.5], [-5.716, 2.995, 5.893], [-12.259, 2.995, 5.893], [-7.438, 4.768, 6.27], [-13.981, 4.768, 6.27], [-3.303, 5.844, 6.107], [-9.846, 5.844, 6.107], [-5.684, 6.466, 6.26], [-12.228, 6.466, 6.26], [-6.4, 0.726, 6.483], [-12.944, 0.726, 6.483], [-1.65, 2.385, 6.56], [-8.193, 2.385, 6.56], [-4.016, 1.803, 7.497], [-10.559, 1.803, 7.497], [-4.998, 4.532, 7.792], [-11.541, 4.532, 7.792], [-7.373, 4.095, 8.524], [-13.917, 4.095, 8.524], [-2.596, 5.825, 8.733], [-9.14, 5.825, 8.733], [-4.996, 6.716, 8.867], [-11.539, 6.716, 8.867], [-5.778, 0.869, 8.886], [-12.322, 0.869, 8.886], [-1.641, 1.796, 9.082], [-8.184, 1.796, 9.082], [-3.394, 3.502, 9.277], [-9.938, 3.502, 9.277], [-5.802, 3.022, 10.056], [-12.345, 3.022, 10.056], [-6.678, 5.808, 10.258], [-13.262, 5.726, 10.284], [-2.576, 5.285, 11.179], [-9.2, 5.281, 11.146], [-2.562, 0.219, 11.354], [-9.132, 0.196, 11.244], [-5.002, 1.124, 11.584], [-11.569, 1.083, 11.495], [-0.99, 2.086, 11.561], [-7.56, 1.974, 11.499], [-3.39, 2.976, 11.668], [-10.002, 2.922, 11.754], [-5.112, 4.673, 12.015], [-11.693, 4.713, 11.923], [-7.462, 4.146, 12.23], [-14.025, 4.235, 12.624], [-0.222, 0.251, 12.994], [-6.847, 0.188, 13.035], [-4.727, 6.542, 13.748], [-10.321, 6.242, 14.738], [-4.44, 1.625, 13.991], [-10.559, 0.182, 13.661], [-7.116, 2.302, 14.691], [-12.728, 1.892, 14.786], [-2.161, 2.573, 14.596], [-10.034, 2.259, 14.726], [-5.798, 4.342, 14.357], [-11.713, 4.114, 14.209], [-7.188, 6.297, 14.843], [-13.992, 5.571, 14.856], [-3.109, 4.69, 14.247], [-8.888, 4.325, 14.349], [-11.589, 7.259, 16.43], [-11.869, 11.785, 16.748], [-10.395, 9.542, 16.615], [-14.203, 7.23, 16.623], [-14.482, 11.762, 16.72], [-13.074, 9.539, 16.65], [-16.696, 7.223, 15.585], [-17.09, 11.766, 16.816], [-15.716, 9.493, 16.663], [-19.243, 7.311, 16.703], [-19.625, 11.899, 16.776], [-18.32, 9.619, 16.541], [-21.957, 7.292, 16.35], [-22.294, 11.782, 16.735], [-20.826, 9.601, 16.7], [-11.7, 8.761, 18.893], [-10.246, 6.53, 18.871], [-10.543, 11.032, 18.957], [-14.323, 8.764, 18.951], [-12.856, 6.516, 18.902], [-13.153, 11.029, 18.965], [-16.956, 8.758, 18.87], [-15.497, 6.532, 18.89], [-15.772, 11.017, 18.945], [-19.558, 8.772, 18.949], [-18.09, 6.527, 18.946], [-18.408, 11.033, 18.968], [-22.17, 8.764, 18.885], [-20.722, 6.53, 18.868], [-21.015, 11.044, 18.947], [-11.847, 10.28, 21.117], [-10.378, 8.016, 21.117], [-8.908, 5.752, 21.117], [-14.464, 10.28, 21.117], [-12.995, 8.016, 21.117], [-11.526, 5.752, 21.117], [-17.082, 10.28, 21.117], [-15.612, 8.016, 21.117], [-14.143, 5.752, 21.117], [-19.699, 10.28, 21.117], [-18.23, 8.016, 21.117], [-16.761, 5.752, 21.117], [-22.316, 10.28, 21.117], [-20.847, 8.016, 21.117], [-19.378, 5.752, 21.117], [-11.633, 7.261, 23.305], [-11.954, 11.788, 23.305], [-10.485, 9.525, 23.305], [-14.25, 7.261, 23.305], [-14.571, 11.788, 23.305], [-13.102, 9.525, 23.305], [-16.868, 7.261, 23.305], [-17.189, 11.788, 23.305], [-15.72, 9.525, 23.305], [-19.485, 7.261, 23.305], [-19.806, 11.788, 23.305], [-18.337, 9.525, 23.305], [-22.102, 7.261, 23.305], [-22.424, 11.788, 23.305], [-20.954, 9.525, 23.305]]}, "structure_relaxed_by_DFT": {"cell_angstrom": [[-1.79, 6.791, 0.0], [-13.087, 0.0, 0.0], [0.0, 0.0, 28.805]], "elements": ["Pd", "Pd", "Si", "Si", "Pd", "Pd", "Si", "Si", "Si", "Si", "Pd", "Pd", "Si", "Si", "Pd", "Pd", "Pd", "Pd", "Si", "Si", "Pd", "Pd", "Si", "Si", "Si", "Si", "Pd", "Pd", "Si", "Si", "Pd", "Pd", "Pd", "Pd", "Si", "Si", "Pd", "Pd", "Si", "Si", "Si", "Si", "Pd", "Pd", "Si", "Si", "Pd", "Pd", "Pd", "Pd", "Si", "Si", "Pd", "Pd", "Si", "Si", "Si", "Si", "Pd", "Pd", "Si", "Si", "Pd", "Pd", "Rh", "Rh", "Rh", "Rh", "Rh", "Rh", "Rh", "Rh", "Rh", "Rh", "Rh", "Rh", "Rh", "Rh", "Rh", "Rh", "Rh", "Rh", "Rh", "Rh", "Rh", "Rh", "Rh", "Rh", "Rh", "Rh", "Rh", "Rh", "Rh", "Rh", "Rh", "Rh", "Rh", "Rh", "Rh", "Rh", "Rh", "Rh", "Rh", "Rh", "Rh", "Rh", "Rh", "Rh", "Rh", "Rh", "Rh", "Rh", "Rh", "Rh", "Rh", "Rh", "Rh", "Rh", "Rh", "Rh", "Rh", "Rh", "Rh", "Rh"], "positions_angstrom": [[-3.423, 3.592, 5.5], [-9.966, 3.592, 5.5], [-5.716, 2.995, 5.893], [-12.259, 2.995, 5.893], [-7.438, 4.768, 6.27], [-13.981, 4.768, 6.27], [-3.303, 5.844, 6.107], [-9.846, 5.844, 6.107], [-5.684, 6.466, 6.26], [-12.228, 6.466, 6.26], [-6.4, 0.726, 6.483], [-12.944, 0.726, 6.483], [-1.65, 2.385, 6.56], [-8.193, 2.385, 6.56], [-4.016, 1.803, 7.497], [-10.559, 1.803, 7.497], [-4.998, 4.532, 7.792], [-11.541, 4.532, 7.792], [-7.373, 4.095, 8.524], [-13.917, 4.095, 8.524], [-2.596, 5.825, 8.733], [-9.14, 5.825, 8.733], [-4.996, 6.716, 8.867], [-11.539, 6.716, 8.867], [-5.778, 0.869, 8.886], [-12.322, 0.869, 8.886], [-1.641, 1.796, 9.082], [-8.184, 1.796, 9.082], [-3.394, 3.502, 9.277], [-9.938, 3.502, 9.277], [-5.802, 3.022, 10.056], [-12.345, 3.022, 10.056], [-6.697, 5.829, 10.264], [-13.273, 5.728, 10.292], [-2.565, 5.278, 11.177], [-9.186, 5.274, 11.162], [-2.578, 0.209, 11.339], [-9.149, 0.164, 11.244], [-5.004, 1.139, 11.592], [-11.573, 1.083, 11.496], [-0.994, 2.08, 11.549], [-7.577, 1.951, 11.481], [-3.377, 2.985, 11.664], [-9.976, 2.907, 11.7], [-5.11, 4.677, 11.976], [-11.682, 4.671, 11.903], [-7.441, 4.11, 12.197], [-14.01, 4.216, 12.64], [-0.236, 0.238, 12.962], [-6.874, 0.184, 13.0], [-4.76, 6.541, 13.723], [-10.328, 6.248, 14.697], [-4.446, 1.644, 13.987], [-10.576, 0.199, 13.649], [-7.11, 2.293, 14.633], [-12.78, 1.881, 14.736], [-2.177, 2.594, 14.62], [-10.048, 2.268, 14.69], [-5.809, 4.345, 14.324], [-11.716, 4.125, 14.202], [-7.209, 6.298, 14.784], [-14.023, 5.589, 14.813], [-3.145, 4.671, 14.183], [-8.895, 4.322, 14.288], [-11.568, 7.259, 16.429], [-11.872, 11.778, 16.692], [-10.39, 9.535, 16.561], [-14.191, 7.23, 16.596], [-14.489, 11.772, 16.675], [-13.073, 9.532, 16.609], [-16.692, 7.232, 15.532], [-17.088, 11.761, 16.728], [-15.704, 9.492, 16.638], [-19.27, 7.299, 16.646], [-19.634, 11.89, 16.7], [-18.31, 9.587, 16.579], [-21.962, 7.281, 16.328], [-22.297, 11.772, 16.678], [-20.831, 9.586, 16.628], [-11.69, 8.764, 18.848], [-10.233, 6.523, 18.834], [-10.54, 11.039, 18.887], [-14.311, 8.762, 18.894], [-12.85, 6.518, 18.86], [-13.154, 11.033, 18.9], [-16.94, 8.756, 18.841], [-15.482, 6.527, 18.843], [-15.769, 11.027, 18.886], [-19.552, 8.773, 18.889], [-18.074, 6.524, 18.883], [-18.401, 11.036, 18.903], [-22.163, 8.764, 18.834], [-20.703, 6.524, 18.825], [-21.01, 11.047, 18.881], [-11.844, 10.285, 21.06], [-10.375, 8.021, 21.06], [-8.906, 5.758, 21.06], [-14.461, 10.285, 21.06], [-12.992, 8.021, 21.06], [-11.523, 5.758, 21.06], [-17.079, 10.285, 21.06], [-15.609, 8.021, 21.06], [-14.14, 5.758, 21.06], [-19.696, 10.285, 21.06], [-18.227, 8.021, 21.06], [-16.758, 5.758, 21.06], [-22.313, 10.285, 21.06], [-20.844, 8.021, 21.06], [-19.375, 5.758, 21.06], [-11.63, 7.267, 23.247], [-11.951, 11.794, 23.247], [-10.482, 9.53, 23.247], [-14.247, 7.267, 23.247], [-14.568, 11.794, 23.247], [-13.099, 9.53, 23.247], [-16.865, 7.267, 23.247], [-17.186, 11.794, 23.247], [-15.716, 9.53, 23.247], [-19.482, 7.267, 23.247], [-19.803, 11.794, 23.247], [-18.334, 9.53, 23.247], [-22.099, 7.267, 23.247], [-22.42, 11.794, 23.247], [-20.951, 9.53, 23.247]]}, "notes_on_the_results": {"warnings": ["The first layer has been pulled out of shape. For 1 of its 15 Rh, the nearest atom of the film's other layers is 3.59 Å away, against 2.63 Å as it was laid. Parting the film just behind that layer wasn't calculated.", "The ceramic itself would cleave for less than the work of adhesion, at 3.06 J/m².", "By PET-MAD's energies of known phases, these two would react, by 0.38 eV an atom. This is their contact before any new phase has grown."]}, "run_times": ["search of a film's placings with PET-MAD (124 atoms): 191 s on 16 vCPUs (AMD EPYC).", "r²SCAN+rVV10 relaxation of a slab, 6 runs (60 to 124 atoms): 34 to 1,240 s each on 16 vCPUs (AMD EPYC, Intel Xeon)."]}